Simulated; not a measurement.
{"formula": "Ta5Ga2Sn", "space_group": "I4/mcm", "property": "relaxed structure and formation energy", "method": {"name": "r²SCAN", "program": "our DFT code", "known_error": "On alloys and other crystals with few anions or none in our tests, it missed measured formation enthalpies by 0.05 eV per atom and volumes by 1.5% on average. Its competing phases and elements may have used any of our builds. Put on one zero, their energies agreed within 0.13 meV per atom in nine of ten, but about one magnetic run in fifty ended in another state."}, "notes": ["A learned potential took the relaxation's first steps, and DFT finished it. No distortion of lower symmetry was looked for, except any that an order of spins or orbitals brings, so the crystal may be unstable against one.", "The values with spin–orbit coupling rest on a further run, with no atom moved. All the others leave it out. In our tests on six compounds, our DFT code and VASP differed by 0.01 eV per atom on average in the coupling's effect on the formation energy.", "The hull is built from a list of measured and predicted phases of these elements, in the same method. Most of those were relaxed by a learned potential and then loosely by DFT, which in a few left the potential's cell as it was.", "In our tests the cohesive energies of 22 transition metals missed by 0.4 eV per atom on average, and a compound carries its elements' errors in proportion.", "The states at the Fermi level are averaged over about 0.1 eV.", "A label such as Ta1 counts that element's sites, in the structure's order.", "The formation energy is relative to bcc Ta, α-Ga and grey Sn.", "r²SCAN puts grey tin, the reference for Sn, about 0.1 eV per atom too far below white tin, the metal (against the real difference in Mehl et al., arXiv:2010.07168). So a metal's formation energy can be about 0.1 eV too high for each Sn atom, as our fit to measured intermetallics also finds, with a wide scatter. That changes its energy above the hull only where elemental Sn is a competing phase."], "structure": {"cell": {"a": 6.778, "c": 12.122}, "sites": [["Ta", "4c", 0, 0, 0], ["Ta", "16l", 0.1614, 0.6614, 0.1492], ["Ga", "8h", 0.3665, 0.8665, 0], ["Sn", "4a", 0, 0, 0.25]], "relaxed_in": "r²SCAN", "before_relaxation": {"source": "a calculated one from the Alexandria database", "space_group": "I4/mcm", "cell": {"a": 6.827, "c": 12.17}, "sites": [["Ta", "4c", 0, 0, 0], ["Ta", "16l", 0.1603, 0.6603, 0.1498], ["Ga", "8h", 0.3655, 0.8655, 0], ["Sn", "4a", 0, 0, 0.25]]}}, "values": {"formation_energy_eV_per_atom": -0.244, "energy_above_hull_meV_per_atom": 12, "cohesive_energy_eV_per_atom": 6.33, "band_gap_eV": 0.0, "states_at_fermi_level_per_eV_per_atom": 0.44, "unenhanced_sommerfeld_coefficient_mJ_per_K2_per_mol_of_atoms": 1.03, "density_g_per_cm3": 13.87, "volume_Å3_per_atom": 17.4, "magnetic_order": "none", "formation_energy_with_spin_orbit_eV_per_atom": -0.256, "band_gap_with_spin_orbit_eV": 0.0, "states_at_fermi_level_with_spin_orbit_per_eV_per_atom": 0.46, "dimensions_of_bonding": 3, "is_polar": false, "nearest_neighbours_Å": {"Ga–Ga": 2.56, "Ta–Ga": 2.64, "Ta–Sn": 2.82}, "neighbours": {"Ta1": "4 Ga at 2.64 Å, 2 Sn at 3.03 Å and 8 Ta at 3.12 Å", "Ta2": "3 Ga (1 at 2.67 and 2 at 2.70 Å), 2 Sn at 2.82 Å and 11 Ta at 2.98 to 3.62 Å", "Ga": "1 Ga at 2.56 Å and 8 Ta (2 at 2.64, 2 at 2.67 and 4 at 2.70 Å)", "Sn": "10 Ta (8 at 2.82 and 2 at 3.03 Å)"}, "lowest_mixture_of_other_formulas": [{"formula": "Ta3Ga2", "space_group": "P4/mbm", "share_of_atoms": 0.625, "formation_energy_eV_per_atom": -0.364, "structure_is_from": "the Materials Project"}, {"formula": "Ta13Sn3", "space_group": "Pmmm", "share_of_atoms": 0.308, "formation_energy_eV_per_atom": -0.091, "structure_is_from": "our own calculations"}, {"formula": "Sn", "share_of_atoms": 0.067}], "energy_above_that_mixture_meV_per_atom": 12}, "measured": ["Measured: band gap 0 eV (a metal, no gap)."], "notes_on_the_results": {"notes": ["Another structure of this formula, one from the Materials Project in space group Fmmm, lies 5 meV per atom above the crystal, which counts as a tie, and has nearly the same volume.", "No lower state came from starting with parallel spins."]}, "run_times": {"relaxation_and_ground_state": ["The learned potential PET-MAD, first guess at the structure, which DFT may not use (16 atoms): 12 s on 4 vCPUs (Intel Xeon).", "Our DFT code, r²SCAN single point, 4 runs (16 atoms): from 11 s (147 k-points, light settings) to 20 s (147 k-points, spin-polarised, light settings) on 4 vCPUs (AMD EPYC), summing to 63 s.", "Our DFT code, r²SCAN single point (16 atoms, 392 k-points): 8 s on 16 vCPUs (AMD EPYC).", "Our DFT code, r²SCAN relaxation (16 atoms, 147 k-points, 6 steps): 12 s on 16 vCPUs (AMD EPYC).", "Our DFT code, r²SCAN single point with band energies (16 atoms, 200 k-points, bands at 90 k-points): 10 s on 16 vCPUs (AMD EPYC).", "Our DFT code, r²SCAN single point with density of states (16 atoms, 75 k-points, 600-point k-mesh for the density of states): 13 s on 16 vCPUs (AMD EPYC).", "Our DFT code, r²SCAN+SOC single point with density of states (16 atoms, 75 k-points, 600-point k-mesh for the density of states): 34 s on 16 vCPUs (AMD EPYC).", "Together these used 26 vCPU-minutes."]}}